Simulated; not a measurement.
{"what": "Modifying a surface, as before an etch: added N, on bare Rh(100)", "coverage": "8 N atoms in the cell, which is 7.0 per nm², or 1/2 for each (1×1) cell of the unreconstructed face", "series": "The coverage changes, through 1, 4, 8, 12 and 16 in the cell.", "method": "Plane-wave PAW DFT in our DFT code, with a smooth cutoff centred on 570 eV, a Γ-centred 3×3 mesh, a dipole correction, and Gaussian smearing of 0.2 eV, extrapolated to zero. Slabs and gases were relaxed in r²SCAN+rVV10. RPBE and rev-vdW-DF2 are single points on the r²SCAN+rVV10 structures and lattice, and of those only rev-vdW-DF2 has dispersion. The cell keeps the untreated lattice, so a modified layer can be strained. Energies have no zero-point, thermal or spin–orbit terms, and none is a barrier. Each slab's energy had a search for lower electronic states, spin-polarised ones included. Each gas is the lowest of a few shapes, in each functional's own lowest spin, which needn't be the measured ground state.", "starting_surface": "Rh₈₀, over 114.8 Å². The slab was cut from the bulk crystal, with 5 atomic layers. The lowest 2 are held at the bulk's places.", "search": "Basin hopping with short anneals, on the learned potentials PET-MAD-XS and PET-MAD-S (1.6), which have no spin, tried 15,434 structures, with the added atoms on the surface, in its bonds and beneath it. The lowest structures with other added elements were also tried here, first on a learned potential. The surface's own atoms could move, but none was added or lost. A structure didn't count if a molecule had come off, if two like added atoms had bonded, if one lay among the held atoms, or if it stood over 6 Å above the starting top. DFT calculated 16 of them and relaxed 4, with PET-MAD-S choosing the optimiser's steps. DFT ranked them without spin, apart from the few that had a search for lower states, and then tried 5 of the others again with spin. The lowest in this cell needn't be the real surface's form, nor one that it can reach.", "known_errors": "This kind's check against measurements passed for structures, and missed for energies and levels. In r²SCAN+rVV10, 25 bond lengths of adatoms on metals, Si and Ge were off by a mean 1.3% (0.03 Å), and the commonest site was right in all 30 layers, though for I on Ni(100) the lowest structure was a rebuilt one, and not the measured overlayer. It overbound H, O, Cl and I on metals by a mean 12% of the bond to the free atom (0.41 eV in 14 cases, against a mark of 8%), and by 28% in the four with a halogen. On those 14, rev-vdW-DF2 erred by 12% and RPBE by 5%. They take the lowest calculated coverage, which can be below the measured one. In r²SCAN+rVV10, eight changes of a work function, ionisation energy or electron affinity were off by a mean 38% (0.51 eV, against a mark of 25%), and 11 of 12 measured signs were right. The largest error was 87% (2.6 eV), for O on diamond, where the search found a rebuilt layer that the real surface needn't have. Against nine measured enthalpies of reactions among main-group gases, the bare electronic energies were off by a mean 2% (0.16 eV) in r²SCAN+rVV10, 8% in RPBE, 5% in rev-vdW-DF2 and 2% in HSE06. Against four of tungsten's fluorides, which also lack spin–orbit coupling, r²SCAN+rVV10 overbound by a mean 7% (0.9 eV). Removal energies haven't been checked against measurements, and aren't etch rates. They can jump by several eV between coverages, with how well the hole heals. Of about 1,600 whose remaining atoms another calculation also reached, a fifth were over 10% lower with the rest in its lowest known form. RPBE's removal energies can be far below the others'. In one test each on Si, TiN and HfO₂, relaxing the slabs in RPBE at its own volume raised them by 1, 5 and 19% (up to 0.65 eV), which closed under a fifth of that difference. A second search, twice as hard and from another seed, ended over 0.05 eV a cell above or below the first in 3 of 78 plain overlayers, and in 33 of 76 rebuilt layers. Those 33 differed by a median 3% of the mean reaction energy (0.04 eV), and four by over 10%. On the same structures and one k-point, VASP differed from our DFT code by a mean 0.7% in both 173 reaction energies (0.01 eV) and 100 removal energies (0.03 eV).", "doubts": ["Some of these results are doubtful; see the notes after them."], "lowest_structure_in_r²SCAN+rVV10": "The added atoms lie on the surface, and break none of its back bonds.", "reaction_energies_eV (negative is downhill)": [{"reaction": "1/2 N₂(g) → N(surface)", "mean_from_the_starting_surface": {"r²SCAN+rVV10": -0.66, "RPBE": -0.08, "rev-vdW-DF2": -0.54}, "methods_on_its_sign": "they agree", "mean_from_4_to_8_in_the_cell": {"r²SCAN+rVV10": -0.61, "RPBE": -0.02, "rev-vdW-DF2": -0.5}}, {"reaction": "N(g) → N(surface)", "mean_from_the_starting_surface": {"r²SCAN+rVV10": -5.46, "RPBE": -5.13, "rev-vdW-DF2": -5.7}, "methods_on_its_sign": "they agree"}, {"reaction": "NH₃(g) → N(surface) + 3/2 H₂(g)", "mean_from_the_starting_surface": {"r²SCAN+rVV10": 0.33, "RPBE": 0.73, "rev-vdW-DF2": 0.3}, "methods_on_its_sign": "they agree"}], "taking_off_an_atom": {"about": "The energy to take one atom of the surface into the gas, alone or with ligands from within 5 Å. PET-MAD-S ranked up to 12 unlike atoms that have enough within that reach, mostly with only their own and the nearest others, and DFT relaxed what the easiest of those left behind. That had no further search, so each value is an upper bound on its reaction's energy in this cell. A lone atom was taken from a modified site. Bonds and moves are net changes, since a like atom can drop into the hole. Only these products were tried.", "from_this_surface": [{"leaves_as": "Rh(g)", "its_unpaired_electrons_in_r²SCAN+rVV10": 3, "energy_eV": {"r²SCAN+rVV10": 6.41, "RPBE": 5.55, "rev-vdW-DF2": 6.76}, "methods_on_the_sign": "they agree", "bonds_cut": {"Rh–Rh": 8, "Rh–N": 2}, "net_bonds_gained_by_the_rest": {"Rh–N": 2}, "atoms_tried": 1, "largest_move_of_the_rest_Å": 0.56, "doubts": ["Some of these results are doubtful; see the notes after them."], "notes_on_the_results": {"doubts": ["It's magnetic in r²SCAN+rVV10 (9.9 μB over all atoms) but hardly or not at all in RPBE, so that may be r²SCAN's known excess of magnetism.", "In r²SCAN+rVV10 the program warned of: unconfirmed state.", "In RPBE the program warned of: unconfirmed state.", "In rev-vdW-DF2 the program warned of: unconfirmed state."]}}], "from_the_starting_surface": [{"leaves_as": "Rh(g)", "its_unpaired_electrons_in_r²SCAN+rVV10": 3, "energy_eV": {"r²SCAN+rVV10": 6.48, "RPBE": 5.55, "rev-vdW-DF2": 6.83}, "methods_on_the_sign": "they agree", "bonds_cut": {"Rh–Rh": 8}, "atoms_tried": 1, "largest_move_of_the_rest_Å": 0.04, "doubts": ["Some of these results are doubtful; see the notes after them."], "notes_on_the_results": {"doubts": ["In r²SCAN+rVV10 the program warned of: unconfirmed nonmagnetic state."]}}]}, "the_modified_layer": {"about": "All in r²SCAN+rVV10, as means over each group. For the surface's own atoms, two numbers are the values before and after the modification. Bonds are judged by distance. A back bond joins two of the starting surface's atoms, other than H and terminal groups, and counts as broken once it's 25% longer or another atom has gone into it. ICOHP (more negative for a stronger covalent bond, and not a bond energy) and the bond order ICOBI come from our DFT code's own, still provisional projection, and compare only between bonds of the same elements. Bader's charges are left out where their basins are in doubt. Löwdin's depend on the projection, and show only trends.", "added_atoms": [{"atoms": "8 N, bonded to 4 Rh", "height_over_those_Å": 0.67, "Bader_charge_e": -0.86, "Löwdin_charge_e": -0.68, "N–Rh": {"length_Å": 2.008, "ICOHP_eV": -3.71, "ICOBI": 0.54}}], "lowest_and_highest_added_atom_over_the_starting_top_Å": [0.81, 0.81], "mean_distance_to_the_nearest_like_added_atom_Å": {"N": 3.79}, "the_surface's_atoms": [{"atoms": "16 Rh, bonded to 2 N of the added atoms", "rise_Å": 0.14, "Bader_charge_e": [-0.04, 0.37], "change_of_Löwdin_charge_e": 0.34, "back_bonds_an_atom": {"before": 8.0, "kept": 8.0}, "kept_back_bonds": {"to": "Rh", "length_Å": [2.65, 2.716], "ICOHP_eV": [-1.33, -0.94], "ICOBI": [0.267, 0.195]}}], "broken_back_bonds_in_the_cell": 0, "the_cell's_net_and_summed_absolute_moments_μB": {"after": [5.08, 9.0], "note": "7.0 of that last sum lies on the held atoms at the slab's back, and not in the modified layer."}}, "levels_eV": {"work_function_before_and_after": {"r²SCAN+rVV10": [5.2, 5.46], "RPBE": [4.92, 5.15], "rev-vdW-DF2": [5.38, 5.59]}, "its_change": {"r²SCAN+rVV10": 0.26, "RPBE": 0.23, "rev-vdW-DF2": 0.21}}, "other_structures": {"others_that_r²SCAN+rVV10_relaxed_to_within_0.01_to_0.2_eV_a_cell": 1}, "structure": {"about": "Relaxed in r²SCAN+rVV10, in Cartesian Å, and without its 32 deepest atoms.", "cell": [[10.714, 0.0, 0.0], [0.0, 10.714, 0.0], [0.0, 0.0, 27.0]], "added": ["N 0.00 8.04 10.32", "N 5.36 2.68 10.32", "N 5.36 8.04 10.32", "N 10.71 2.68 10.32", "N 8.04 10.71 10.32", "N 2.68 5.36 10.32", "N 8.04 5.36 10.32", "N 2.68 0.00 10.32"], "others": ["Rh 6.70 9.37 9.65", "Rh 1.34 4.02 9.65", "Rh 4.02 6.70 9.65", "Rh 6.70 1.34 9.65", "Rh 9.38 9.37 9.65", "Rh 9.38 1.34 9.65", "Rh 9.38 6.70 9.65", "Rh 1.34 6.70 9.65", "Rh 4.02 1.34 9.65", "Rh 4.02 4.02 9.65", "Rh 6.70 4.02 9.65", "Rh 6.70 6.70 9.65", "Rh 9.38 4.02 9.65", "Rh 1.34 9.37 9.65", "Rh 1.34 1.34 9.65", "Rh 4.02 9.37 9.65", "Rh 5.36 8.04 7.67", "Rh 5.36 2.68 7.67", "Rh 0.00 8.04 7.67", "Rh 0.00 2.68 7.67", "Rh 2.68 5.36 7.67", "Rh 8.04 5.36 7.67", "Rh 8.04 0.00 7.67", "Rh 2.68 0.00 7.67", "Rh 5.36 5.36 7.64", "Rh 8.04 8.04 7.64", "Rh 0.00 5.36 7.64", "Rh 0.00 0.00 7.64", "Rh 2.68 8.04 7.64", "Rh 2.68 2.68 7.64", "Rh 5.36 0.00 7.64", "Rh 8.04 2.68 7.64", "Rh 4.02 9.37 5.78", "Rh 4.02 1.34 5.78", "Rh 6.70 4.02 5.78", "Rh 6.70 6.70 5.78", "Rh 9.37 4.02 5.78", "Rh 9.37 6.70 5.78", "Rh 1.34 9.37 5.78", "Rh 1.34 1.34 5.78", "Rh 4.02 4.02 5.78", "Rh 4.02 6.70 5.78", "Rh 6.70 9.37 5.78", "Rh 6.70 1.34 5.78", "Rh 9.37 9.37 5.78", "Rh 9.37 1.34 5.78", "Rh 1.34 4.02 5.78", "Rh 1.34 6.70 5.78"]}, "notes_on_the_results": {"doubts": ["It's magnetic in r²SCAN+rVV10 (9.0 μB over all atoms) but hardly or not at all in RPBE, so that may be r²SCAN's known excess of magnetism.", "Of the starting surface: In r²SCAN+rVV10 the program warned of: unconfirmed nonmagnetic state."]}, "run_times": ["r²SCAN+rVV10 relaxation of the starting surface in our DFT code, with other functionals' single points (80 atoms): 3,024 s on 16 vCPUs (AMD EPYC).", "r²SCAN+rVV10 relaxations of a gas in our DFT code, with other functionals' single points, 5 runs (1 to 4 atoms): 29 to 394 s each on 8 vCPUs (AMD EPYC, Intel Xeon).", "relaxations with the treatment undone, on the learned potential PET-MAD-S (1.6): 23 s on 32 vCPUs (AMD EPYC).", "r²SCAN+rVV10 relaxations of the surfaces that products leave behind, in our DFT code, with other functionals' single points, 2 runs (79 to 87 atoms): 1,570 to 7,902 s each on 32 vCPUs (AMD EPYC, Intel Xeon).", "basin hopping on the learned potentials PET-MAD-XS and PET-MAD-S (1.6), 2 runs (88 atoms): 1,337 to 1,441 s each on 16 vCPUs (Intel Xeon).", "r²SCAN+rVV10 relaxations of a coverage's candidates in our DFT code, with other functionals' single points, 2 runs (88 atoms): 4,831 to 11,940 s each on 32 vCPUs (AMD EPYC, Intel Xeon).", "relaxations with a learned potential, and not DFT (88 atoms): 1 s on one shared H100."]}